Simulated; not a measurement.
{"property": "binding of a point defect to a dislocation", "host": "InP", "host_structure": "zinc-blende", "dislocation": "perfect 60° dislocation", "burgers_vector": "1/2⟨110⟩, 4.18 Å long", "line": "⟨110⟩", "glide_plane": "{111}", "core": "In core", "form": "glide set, with a 5/7 ring and a single period (rings as seen along the line)", "defect": "Mn in place of In", "series": ["Substitutes for In, and its vacancy, at the perfect 60° dislocation (In core) in InP, by defect", "Mn in place of In at the dislocations of InP, by dislocation"], "definition": "The defect's energy in the perfect crystal less that at its best place found at the core, each over the same cell without it, so that a positive value means attraction. The defect is defined by the atoms added and removed, and may take any shape. The main value has the Fermi level at the middle of each method's own gap, and on each side the charge that HSE06 makes stable there, among those found. The cores' own bands keep their filling.", "cell": "A periodic cell of 576 atoms, 16.7 Å long along the line, has two straight dislocations of opposite sign. Each lies 20 Å from the nearest other, and the cell was strained to cancel its mean stress, except along the line. They were begun undissociated, and the cell is too small for widely split partials. The two cores are chemically unlike, and can carry opposite charges, which shifts each one's electrostatic potential. One dislocation takes the defect.", "method": "Plane-wave PAW DFT in our DFT code, at 0 K, with no vibrations or spin–orbit coupling. Every run has a cutoff of 330 eV (the middle of its fade, and below the program's default for many elements) and Gaussian smearing of 0.01 eV. r²SCAN relaxed the structures, at its own lattice. The values in HSE06 and a dielectric-dependent r²SCAN hybrid (10.3% exact exchange, which is 1/ε∞ in r²SCAN) are single points on those. Each supercell's energy follows our DFT code's search for lower electronic states, magnetic ones included. The reference is a perfect supercell of 576 atoms with the same length along the line. Forces are under 0.02 eV/Å, at the k-point (¼, ¼, ¼). Charged cells have Kumagai and Oba's correction, with r²SCAN's static permittivity (a mean of 12.7), and the two cells are aligned by the potential at the atoms farthest from the cores. A charge counts only where our own test finds its carriers bound to the defect, and not spread through the cell or along a core. A carrier that only a hybrid's own relaxation would trap is missed.", "search": "At the core the learned potential PET-OMat made 56 relaxations, from unlike sites and from random leaps. At each charge of the main search another learned potential relaxed 36 starts. DFT relaxed 30 structures: the lowest of those and some sites picked for their strain or bonding, and at other charges its own lowest and some with a bond opened. The perfect crystal was searched likewise, with 5 in DFT.", "known_errors": "This kind of calculation missed its small check against measurements. In Si, r²SCAN binds neutral O 44% and neutral B 90% more strongly than measured, and neutral Au 53% more weakly, though measurements average over sites. A weaker check of sites, mostly against images of nitride alloys, passed with 9 of 10: in eight cases in GaN, AlN and diamond (four from one experiment) r²SCAN puts the solute on the observed side of the core, as its size alone would, and in GaN it picks the dislocation that gathers more Al, but not the one that gathers more Mg. Binding energies in other hosts, and the charge levels, are unchecked. In 15 repeats, a cell with 1.8 times the atoms changed r²SCAN's binding by 0.025 eV (3%) on average, and by up to 0.08 eV (20%) for a charged dopant in GaAs. In 5, a longer line changed it by 0.016 eV (1%) on average. In 29 random cases, two searches from different seeds, one twice as wide and neither with exchanges of atoms, gave main values within 0.05 eV in 25. For a vacancy and an interstitial in SiC they differed by 0.6 and 0.7 eV (19 and 66%). In 6 cases the energy at some charge differed by over 0.1 eV, so the other charges and the levels are less sure. On 67 bindings in 14 semiconductors, r²SCAN in VASP differed by 0.024 eV (2%) on average, and at most by 0.18 eV (43%), for Cu in InP. That leaves out five in which VASP ended in another spin state, and those in which it gave no value. In 58 tests of r²SCAN, PBEsol and RPBE on small cells, these settings gave forces within 0.5% of those at 600 eV with the default cores.", "doubts": ["A charged defect's binding here includes the electrostatic potential of a charged line, which depends on the distance to the other core, and in a real crystal on its screening."], "charge": {"at_the_core": -1, "in_the_perfect_crystal": -1}, "binding_energy_eV": {"r²SCAN": 0.26, "HSE06": 0.34, "dielectric-dependent r²SCAN hybrid": 0.31}, "agreement": "All find attraction. They span 0.08 eV, or 26% of their mean size.", "by_charge": {"+2": {"r²SCAN at the core": "leaves holes in a band", "r²SCAN in the perfect crystal": "leaves holes in a band"}, "+1": {"r²SCAN at the core": "3 P at 2.41–2.48 Å, 5.0 μB", "r²SCAN in the perfect crystal": "4 P at 2.42 Å, 3.0 μB", "binding_eV": {"r²SCAN": 0.54, "HSE06": 1.21}}, "0": {"r²SCAN at the core": "4 P at 2.35–2.39 Å, 4.0 μB", "r²SCAN in the perfect crystal": "4 P at 2.43 Å, 4.0 μB", "binding_eV": {"r²SCAN": 0.55, "HSE06": 0.51}}, "−1": {"r²SCAN at the core": "4 P at 2.48–2.66 Å, 5.0 μB", "r²SCAN in the perfect crystal": "4 P at 2.46 Å, 5.0 μB", "binding_eV": {"r²SCAN": 0.26, "HSE06": 0.34}}, "−2": {"r²SCAN at the core": "4 P at 2.50–2.61 Å, 4.0 μB, but not stable while the clean core is neutral, so the core itself may hold these carriers", "r²SCAN in the perfect crystal": "leaves electrons in a band"}}, "charge_levels": {"about": "Transitions between the charges that count, in eV above the perfect crystal's valence edge, so with no shallow, hydrogen-like ones. HSE06 has only the charges that r²SCAN makes stable in or near its gap, at the core or in the crystal. The core's are given only within the window in which the clean core stays neutral, as judged by the clean array's bands and by opening or forming a bond to trap two carriers, with like trials of one.", "r²SCAN": {"crystal's_gap": 1.03, "in_the_perfect_crystal": {"0/−1": 0.17}, "window": [0.22, 0.89], "at_the_core": {"0/−1": 0.46}, "binding_eV_with_the_Fermi_level_at_the_window's_ends": [0.5, 0.26]}, "HSE06": {"crystal's_gap": 1.36, "in_the_perfect_crystal": {"0/−1": 0.11}, "window": [0.24, 1.2], "at_the_core": {"+1/−1": 0.47}, "binding_eV_with_the_Fermi_level_at_the_window's_ends": [0.81, 0.34]}}, "by_place": {"about": "r²SCAN's binding at each unlike place that it relaxed, with the charge 0 there and in the perfect crystal. It leaves out 2 where the defect didn't hold that charge or the other dislocation changed, which may be lower.", "columns": ["x from the core's middle (Å)", "y", "the clean site's volume (% over the crystal's)", "nearest atoms", "binding (eV)"], "rows": [[-1.5, 4.3, -5.5, "4 P at 2.35–2.39 Å", 0.55], [-3.3, 0.8, -2.0, "4 P at 2.38–2.49 Å", 0.49], [2.8, 1.0, 2.7, "3 P + 1 In at 2.36–2.72 Å", 0.41], [2.0, 4.3, -5.2, "4 P at 2.35–2.39 Å", 0.35], [0.4, 1.0, 22.7, "2 P + 1 In at 2.41–2.78 Å", 0.27], [-9.7, -9.6, 0.0, "4 P at 2.44–2.45 Å", 0.1, "between the dislocations"]]}, "structures_in_r²SCAN": {"about": "Of the main states. Atoms are given in Å from the guest, with z along the line, and at the core y normal to {111}. The crystal's nearest neighbours are 2.56 Å apart. A Löwdin charge depends on its basis, and suits only a comparison of the two places.", "clean_core": {"period_ang": 4.18, "in_8.35_ang_of_line": {"rings_of_3_4_5_or_7_atoms": {"5": 2, "7": 6}, "atoms_without_their_four_usual_neighbours": {"In bonded to 1 In and 2 P": 2, "In bonded to 1 In and 3 P": 2}}, "shortest_and_longest_bonds_ang": {"In–P": [2.48, 2.73], "In–In": [2.75, 2.75]}, "least_and_greatest_bond_angle_deg": [92, 144]}, "at_the_core": {"ang_from_the_core's_middle": 3.8, "side": "away from the extra half-plane (stretched)", "clean_site's_Voronoi_volume_percent_over_the_crystal's": 9.2, "clean_site's_neighbours": {"P": 4}, "electron's_potential_energy_at_the_clean_site_over_the_far_atoms'_eV": -0.33, "nearest_atoms": "4 P at 2.48–2.66 Å", "ang_off_its_site": 0.05, "host_atoms_that_moved_over_0.3_bonds": 0, "Lowdin_charge_e": 1.1, "moment_added_to_the_cell_muB": 5.0, "guest's_Hirshfeld_moment_muB": 4.47, "charge_correction_eV": 0.05, "atoms": ["Mn 0.00 0.00 0.00", "P 1.18 -0.90 -1.99", "P 1.20 -0.88 2.00", "P 0.88 2.35 0.30", "P -2.55 -0.68 -0.34", "In -0.08 3.50 -1.70", "In 0.07 -0.05 -4.13", "In 0.08 -0.04 4.13", "In 1.04 -3.45 2.03", "In 3.68 -0.14 -2.01", "In 1.04 -3.46 -2.13", "In -2.65 -3.31 -0.23", "In -0.06 3.53 2.37", "In 3.70 -0.13 2.16", "In -4.03 -0.05 1.66"]}, "in_the_perfect_crystal": {"nearest_atoms": "4 P at 2.46 Å", "ang_off_its_site": 0.0, "host_atoms_that_moved_over_0.3_bonds": 0, "Lowdin_charge_e": 1.09, "moment_added_to_the_cell_muB": 5.0, "guest's_Hirshfeld_moment_muB": 4.35, "charge_correction_eV": 0.05, "atoms": ["Mn 0.00 0.00 0.00", "P 1.16 -0.82 -2.01", "P 1.16 -0.82 2.01", "P -2.32 -0.82 0.00", "P 0.00 2.46 0.00", "In -2.41 -3.35 0.00", "In -3.59 -0.02 -2.05", "In -1.18 3.39 -2.05", "In 1.20 -3.35 -2.09", "In 2.36 3.39 0.00", "In 3.56 -0.02 -2.09", "In 1.20 -3.35 2.09", "In -3.59 -0.02 2.05", "In -1.18 3.39 2.05", "In 3.56 -0.02 2.09", "In 0.02 -0.02 -4.13", "In 0.02 -0.02 4.13"]}}, "run_times": ["r²SCAN relaxation of the host alone in the dipole's cell, with a search for lower electronic states, in our DFT code (576 atoms): 53 s on one H200.", "a search of a defect's sites and shapes, with the learned potential PET-OMat, 2 runs (576 atoms): 125 to 320 s each on 16 vCPUs (AMD EPYC, Intel Xeon).", "r²SCAN relaxation of the defect in the dipole's cell, with a search for lower electronic states, in our DFT code, 30 runs (576 atoms): 106 to 250 s each on one H100.", "relaxations with a learned potential, and not DFT, 10 runs (576 atoms): 2 to 7 s each on one shared H100.", "r²SCAN relaxation of the host after the guest has left, in the dipole's cell, with a search for lower electronic states, in our DFT code, 4 runs (576 atoms): 56 to 67 s each on one H100.", "HSE06 single point of the defect in the dipole's cell, with a search for lower electronic states, in our DFT code, 4 runs (576 atoms): 250 to 330 s each on one H100.", "HSE06 single point of the host alone in the dipole's cell, with a search for lower electronic states, in our DFT code (576 atoms): 116 s on one H100.", "r²SCAN relaxation of carriers that the clean core traps, in the dipole's cell, with a search for lower electronic states, in our DFT code, 6 runs (576 atoms): 145 to 476 s each on one H100.", "HSE06 single point of carriers that the clean core traps, in the dipole's cell, with a search for lower electronic states, in our DFT code, 3 runs (576 atoms): 125 to 128 s each on one H100.", "dielectric-dependent r²SCAN hybrid single point of the defect in the dipole's cell, with a search for lower electronic states, in our DFT code (576 atoms): 263 s on one H100.", "dielectric-dependent r²SCAN hybrid single point of the host alone in the dipole's cell, with a search for lower electronic states, in our DFT code (576 atoms): 153 s on one H100.", "r²SCAN relaxation of the host alone in the perfect supercell, with a search for lower electronic states, in our DFT code (576 atoms): 46 s on one H100.", "r²SCAN relaxation of the defect in the perfect supercell, with a search for lower electronic states, in our DFT code, 5 runs (576 atoms): 91 to 128 s each on one H100.", "HSE06 single point of the defect in the perfect supercell, with a search for lower electronic states, in our DFT code, 3 runs (576 atoms): 279 to 407 s each on one H100.", "HSE06 single point of the host alone in the perfect supercell, with a search for lower electronic states, in our DFT code (576 atoms): 111 s on one H200.", "dielectric-dependent r²SCAN hybrid single point of the defect in the perfect supercell, with a search for lower electronic states, in our DFT code (576 atoms): 277 s on one H100.", "dielectric-dependent r²SCAN hybrid single point of the host alone in the perfect supercell, with a search for lower electronic states, in our DFT code (576 atoms): 148 s on one H200."]}